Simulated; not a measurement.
{"material": "amorphous Nd₀.₉Si₀.₁O₁.₅₅ on GaN", "family": "amorphous insulators on GaN and silicon carbide", "design": {"channel": "GaN", "host": "Nd", "guest": "Si", "share": 0.1, "nitrogen": 0}, "what": "one cell of amorphous Nd₀.₉Si₀.₁O₁.₅₅", "formula": "Nd34O59Si4", "method": "Quenched from the melt with the learned potential PET-MAD, which also gave the vibrations, and relaxed with its cell in r²SCAN (our DFT code). The gap with vibrations is from one snapshot, so its difference from the gap at rest is noisy. A gap is at Γ. It passes over one filled level for every 20 anions, and up to as many empty ones that are spread over fewer than ten atoms. The optical permittivity is from r²SCAN in VASP.", "check_against_measurements": {"summary": "Barriers for holes were compared with 18 photoemission values from three groups, mostly of simple oxides on GaN. A change of insulator within one group's values was 0.63 eV off, against 1.03 eV for predicting no change, but among the metal oxides alone it was hardly better than predicting no change. Barriers for electrons failed the same check (1.6 eV off, no better than no change), and oxynitrides, the interface's own dipole and the other properties are unchecked.", "properties": {"barrier for holes": {"bar": "missed, with an error in a change of 0.63 eV, where 0.5 was allowed and predicting no change gives 1.03", "least_change_taken_as_resolved": "0.65 eV"}}, "failed": {"barrier for electrons": "an error in a change of 1.63 eV, against a bar of 0.50 and 1.60 for predicting no change"}}, "known_limit": "Against 12 measured cases on GaN and SiC, ten of this method's conduction edges were within about 0.8 eV, as often high as low. MgO's was about 3 eV too low, and that of an oxide of Al and Ti 1.5 eV too high. So a change in the barrier for electrons between insulators was no better than predicting none. Where our DFT code holds a lanthanide's 4f shell in the core, it uses pslibrary's PAW files with an added f projector. That projector was set by agreement with VASP, so a repeat in VASP isn't wholly independent.", "caveats": ["The learned potential treated Nd as La. DFT has Nd with its 4f shell in the core, so the edges leave out any 4f levels.", "By our own rule, a cell is partly crystallised if its cations' strongest Bragg peak is over half a perfect crystal's. Glassy ones have 0.15 to 0.4 of it, and some lie between.", "The hybrid's gaps of these glasses can miss those of real films by about 2 eV either way. Silica's is 9.9 eV against a measured 8.9 (Afanas'ev and Stesmans, 2000), and MgO's barriers on GaN are 2.3 eV for holes and 0.1 for electrons, against a measured 1.2 and 2.8 (Supardan and colleagues, 2019)."], "quench_ps": 13.8, "partly_crystallised": false, "density_g_cm3": 6.332, "optical_permittivity_zz": 3.883, "gap_ev": {"r2scan": 4.076, "hse06": 5.023, "dielectric_dependent_pbe0": 5.819, "dielectric_dependent_pbe0_with_vibrations": 5.604}, "cations": {"Nd": {"anions_around": 6.441, "median_bond_angstrom": 2.406}, "Si": {"anions_around": 4.0, "median_bond_angstrom": 1.627}}, "largest_force_left_ev_angstrom": 0.064, "structure_from_learned_potential": {"lattice_angstrom": [[11.787, 0.0, 0.0], [0.0, 11.787, 0.0], [0.0, 0.0, 11.787]], "sites_fractional": [["O", 0.1377, 0.6322, 0.5447], ["Nd", 0.1686, 0.704, 0.3446], ["O", 0.9199, 0.4152, 0.7713], ["O", 0.2574, 0.1796, 0.2955], ["Nd", 0.7399, 0.3312, 0.7978], ["Nd", 0.2345, 0.1969, 0.0948], ["O", 0.6167, 0.1731, 0.7607], ["Nd", 0.726, 0.0369, 0.3651], ["O", 0.6175, 0.4236, 0.9282], ["O", 0.7983, 0.7653, 0.0459], ["Nd", 0.2667, 0.563, 0.6824], ["O", 0.7079, 0.6641, 0.8175], ["O", 0.5556, 0.9011, 0.4469], ["O", 0.3682, 0.1349, 0.7256], ["O", 0.038, 0.8634, 0.975], ["Nd", 0.016, 0.4078, 0.9359], ["Nd", 0.731, 0.0093, 0.7598], ["Nd", 0.1362, 0.0268, 0.3673], ["O", 0.5453, 0.7785, 0.1315], ["Nd", 0.3732, 0.8453, 0.5123], ["O", 0.8288, 0.0321, 0.9606], ["O", 0.4878, 0.5228, 0.1097], ["Si", 0.7955, 0.1405, 0.041], ["Nd", 0.489, 0.125, 0.9206], ["O", 0.7464, 0.8363, 0.2975], ["O", 0.1112, 0.224, 0.9219], ["O", 0.3214, 0.8079, 0.9886], ["O", 0.3751, 0.7446, 0.3354], ["O", 0.0615, 0.0948, 0.1566], ["Nd", 0.8794, 0.7411, 0.8582], ["Si", 0.6332, 0.8608, 0.5546], ["O", 0.3567, 0.2679, 0.9409], ["Nd", 0.7226, 0.4154, 0.4313], ["O", 0.6667, 0.7292, 0.5288], ["O", 0.307, 0.0721, 0.5166], ["O", 0.9314, 0.9192, 0.7601], ["O", 0.2533, 0.4089, 0.119], ["O", 0.1472, 0.6087, 0.1541], ["O", 0.1496, 0.1005, 0.6849], ["Nd", 0.6506, 0.3622, 0.1197], ["Nd", 0.9679, 0.5201, 0.5928], ["Nd", 0.6699, 0.9215, 0.0905], ["Nd", 0.4575, 0.1543, 0.3254], ["O", 0.9817, 0.7442, 0.2825], ["O", 0.9731, 0.6011, 0.9722], ["O", 0.7253, 0.5449, 0.1486], ["Nd", 0.4134, 0.4663, 0.2803], ["O", 0.1701, 0.86, 0.4769], ["Nd", 0.623, 0.6367, 0.0016], ["Nd", 0.9752, 0.2177, 0.6107], ["O", 0.2907, 0.9254, 0.6884], ["O", 0.8549, 0.5764, 0.428], ["O", 0.5725, 0.9407, 0.9093], ["O", 0.8656, 0.2581, 0.0264], ["O", 0.3713, 0.0619, 0.0744], ["O", 0.4867, 0.3008, 0.2074], ["O", 0.7736, 0.3094, 0.2737], ["Nd", 0.3672, 0.8828, 0.1555], ["Nd", 0.2351, 0.2845, 0.7801], ["O", 0.408, 0.6922, 0.6264], ["O", 0.176, 0.8799, 0.2286], ["O", 0.2019, 0.7236, 0.7807], ["Nd", 0.4179, 0.8176, 0.819], ["O", 0.8736, 0.3508, 0.5348], ["O", 0.7481, 0.9379, 0.5555], ["Si", 0.2788, 0.0579, 0.6516], ["O", 0.6449, 0.4119, 0.6371], ["Nd", 0.8673, 0.7759, 0.4452], ["Nd", 0.9472, 0.2377, 0.2432], ["O", 0.9317, 0.704, 0.6524], ["Si", 0.1547, 0.4753, 0.1865], ["O", 0.863, 0.158, 0.7589], ["O", 0.1963, 0.4809, 0.868], ["O", 0.6622, 0.1684, 0.0208], ["Nd", 0.8991, 0.6108, 0.163], ["O", 0.4013, 0.3252, 0.4433], ["Nd", 0.0152, 0.0442, 0.8804], ["O", 0.814, 0.0843, 0.1682], ["Nd", 0.5057, 0.2662, 0.6098], ["O", 0.0469, 0.2038, 0.4193], ["O", 0.0303, 0.417, 0.1643], ["O", 0.5684, 0.5309, 0.3738], ["O", 0.5645, 0.8776, 0.6714], ["Nd", 0.9709, 0.9145, 0.1666], ["Nd", 0.5865, 0.718, 0.3183], ["Nd", 0.5852, 0.6002, 0.6821], ["Nd", 0.3978, 0.4595, 0.9475], ["O", 0.1906, 0.4771, 0.3216], ["Nd", 0.0916, 0.8193, 0.6541], ["O", 0.9381, 0.9807, 0.3621], ["O", 0.1283, 0.3642, 0.6186], ["O", 0.6111, 0.1844, 0.4552], ["O", 0.466, 0.629, 0.852], ["Nd", 0.2101, 0.3145, 0.4419], ["O", 0.3896, 0.4053, 0.7182], ["Nd", 0.158, 0.7049, 0.9713], ["O", 0.574, 0.017, 0.2373]]}, "structure_after_r2scan": {"lattice_angstrom": [[11.958, -0.212, 0.065], [-0.212, 11.251, 0.329], [0.065, 0.329, 11.633]], "sites_fractional": [["O", 0.1575, 0.5284, 0.506], ["Nd", 0.184, 0.6843, 0.3514], ["O", 0.9134, 0.4689, 0.7743], ["O", 0.2383, 0.2043, 0.2848], ["Nd", 0.7518, 0.3318, 0.7557], ["Nd", 0.227, 0.1984, 0.0846], ["O", 0.6166, 0.1691, 0.7492], ["Nd", 0.6898, 0.0625, 0.3707], ["O", 0.5764, 0.3539, 0.9179], ["O", 0.8012, 0.7769, 0.0743], ["Nd", 0.2545, 0.5986, 0.6666], ["O", 0.7109, 0.6167, 0.8241], ["O", 0.5581, 0.8931, 0.4762], ["O", 0.3511, 0.1601, 0.6988], ["O", 0.057, 0.9071, 0.9997], ["Nd", 0.0179, 0.4203, 0.9312], ["Nd", 0.7278, 0.0019, 0.7782], ["Nd", 0.1277, 0.0333, 0.3525], ["O", 0.5513, 0.7704, 0.1428], ["Nd", 0.3626, 0.862, 0.496], ["O", 0.8282, 0.033, 0.972], ["O", 0.5089, 0.5095, 0.0918], ["Si", 0.794, 0.1451, 0.0464], ["Nd", 0.5009, 0.1577, 0.9179], ["O", 0.7561, 0.8657, 0.3046], ["O", 0.0996, 0.2288, 0.9225], ["O", 0.3263, 0.8221, 0.983], ["O", 0.3871, 0.7057, 0.3429], ["O", 0.0485, 0.0933, 0.177], ["Nd", 0.8862, 0.6827, 0.8097], ["Si", 0.6518, 0.8567, 0.5709], ["O", 0.3414, 0.2605, 0.9257], ["Nd", 0.731, 0.4218, 0.4266], ["O", 0.6904, 0.7251, 0.5347], ["O", 0.2648, 0.0678, 0.5087], ["O", 0.9177, 0.8974, 0.7714], ["O", 0.2477, 0.4227, 0.0795], ["O", 0.1532, 0.6315, 0.1444], ["O", 0.1388, 0.0685, 0.7045], ["Nd", 0.6432, 0.3539, 0.1107], ["Nd", 0.9765, 0.4919, 0.5783], ["Nd", 0.6639, 0.9306, 0.103], ["Nd", 0.4217, 0.1516, 0.3183], ["O", 0.0048, 0.7824, 0.2832], ["O", 0.9801, 0.6152, 0.9755], ["O", 0.756, 0.5195, 0.1162], ["Nd", 0.4278, 0.479, 0.2778], ["O", 0.1949, 0.7662, 0.5256], ["Nd", 0.6368, 0.6458, 0.0104], ["Nd", 0.9589, 0.164, 0.5813], ["O", 0.3101, 0.928, 0.686], ["O", 0.8796, 0.5614, 0.3986], ["O", 0.5749, 0.9488, 0.919], ["O", 0.8584, 0.2723, 0.0249], ["O", 0.374, 0.0777, 0.0998], ["O", 0.4913, 0.3027, 0.217], ["O", 0.7606, 0.2757, 0.3], ["Nd", 0.3843, 0.8817, 0.157], ["Nd", 0.221, 0.2939, 0.7716], ["O", 0.415, 0.715, 0.6357], ["O", 0.2644, 0.9039, 0.3114], ["O", 0.1519, 0.7242, 0.7778], ["Nd", 0.4364, 0.8325, 0.8202], ["O", 0.8472, 0.3298, 0.5681], ["O", 0.7508, 0.9611, 0.557], ["Si", 0.2676, 0.0591, 0.6499], ["O", 0.638, 0.4231, 0.6165], ["Nd", 0.8784, 0.7843, 0.4448], ["Nd", 0.9392, 0.2531, 0.2319], ["O", 0.9512, 0.6945, 0.6164], ["Si", 0.1658, 0.4884, 0.164], ["O", 0.8647, 0.1598, 0.7599], ["O", 0.1846, 0.4764, 0.8356], ["O", 0.6597, 0.1533, 0.04], ["Nd", 0.9088, 0.6166, 0.1644], ["O", 0.3849, 0.3374, 0.4402], ["Nd", 0.0041, 0.0551, 0.8716], ["O", 0.8131, 0.085, 0.1783], ["Nd", 0.4926, 0.2829, 0.6001], ["O", 0.028, 0.2174, 0.3984], ["O", 0.0378, 0.4284, 0.1563], ["O", 0.591, 0.5381, 0.3556], ["O", 0.6107, 0.8456, 0.7037], ["Nd", 0.936, 0.9194, 0.1496], ["Nd", 0.5877, 0.7384, 0.3403], ["Nd", 0.5683, 0.5986, 0.6908], ["Nd", 0.4013, 0.4584, 0.9331], ["O", 0.2191, 0.4806, 0.2921], ["Nd", 0.0786, 0.858, 0.6485], ["O", 0.993, 0.9604, 0.4886], ["O", 0.0921, 0.3084, 0.6171], ["O", 0.5624, 0.17, 0.4582], ["O", 0.483, 0.6429, 0.867], ["Nd", 0.1959, 0.3319, 0.4403], ["O", 0.3908, 0.4415, 0.7111], ["Nd", 0.1502, 0.7437, 0.9663], ["O", 0.5473, 0.9959, 0.2533]]}, "run_times": ["r²SCAN and HSE06 on the channel's crystal in our DFT code (4 atoms): 11 s on 16 vCPUs (Intel Xeon).", "melt, quench and vibrations of the glass with PET-MAD, 6 runs (97 atoms): 2,297 to 3,322 s each on 4 vCPUs (AMD EPYC).", "r²SCAN relaxation of the glass in our DFT code, 6 runs (97 atoms): 269 to 788 s each on 16 vCPUs (Intel Xeon).", "levels of the glass in our DFT code, once with HSE06 and twice with dielectric-dependent PBE0, 6 runs (97 atoms): 354 to 674 s each on 16 vCPUs (Intel Xeon).", "melt and quench of the insulator on the channel with PET-MAD, 10 runs (279 atoms): 1,305 to 2,362 s each on 16 vCPUs (AMD EPYC).", "r²SCAN relaxation of the stack in our DFT code, 10 runs (369 atoms): 672 to 2,217 s each on 16 vCPUs (Intel Xeon)."]}